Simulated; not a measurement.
{"formula": "HfTiCAs", "space_group": "P-3m1", "property": "Bader charges", "method": {"name": "r²SCAN, with Bader's analysis of the density", "program": "our DFT code", "known_error": "In our tests on over 100 crystals, our DFT code's and VASP's mean charges of an element differed by 0.01 e in the median, and by about 0.3 e at most, in perchlorates, where our DFT code's match a calculation with all the electrons."}, "notes": ["Sites are numbered by element in the order of the structure's list, and are given only where an element's atoms differ by 0.05 e or more.", "A Bader charge is not an oxidation state: in a salt it's usually smaller, and in an alloy it also counts how the atoms share the space.", "Our own script averages the atoms' charges, and gives any maximum of the density on a bond between two like atoms of a non-metal or metalloid to those atoms.", "Electrons between the atoms, as in an electride, count as an atom's unless the density has a maximum there.", "The values leave out spin–orbit coupling."], "structure": {"cell": {"a": 3.343, "c": 12.046}, "sites": [["Hf", "2d", "1/3", "2/3", 0.1041], ["Ti", "2d", "1/3", "2/3", 0.407], ["C", "1a", 0, 0, 0], ["C", "1b", 0, 0, 0.5], ["As", "2d", "1/3", "2/3", 0.7367]], "relaxed_in": "r²SCAN", "starting_structure": "a calculated one from the Open Quantum Materials Database"}, "values": {"mean_charges_e": {"Hf": 1.82, "Ti": 1.62, "C": -2.1, "As": -1.34}, "charges_of_unlike_sites_e": {"C1": -2.22, "C2": -1.99}, "mean_basin_volumes_Å3": {"Hf": 12.4, "Ti": 9.2, "C": 14.6, "As": 22.2}}, "ground_state": {"method": "r²SCAN", "program": "our DFT code", "energy_above_hull_meV_per_atom": 45, "magnetic_order": "none"}, "run_times": {"this_property": ["Our DFT code, r²SCAN single point with Bader charges (8 atoms, 900 k-points): 48 s on 4 vCPUs (Intel Xeon)."]}}